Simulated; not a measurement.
{"formula": "Ag3Al4", "space_group": "R3m", "property": "plasma frequency and Fermi velocity", "method": {"name": "r²SCAN", "program": "The DFT code and BoltzTraP2 26.3.1", "known_error": "In our tests on 28 metals, its plasma frequencies missed the measured ones by 13% in the median and were mostly too high, most of all in the magnets Fe and FeSn, at 1.7 and 2.6 times the measured."}, "notes": ["BoltzTraP2 interpolated the bands from 4296 irreducible k-points. The sums over the Fermi surface are at 300 K, without spin–orbit coupling. The plasma frequency is Drude's, unscreened. All electrons are taken to have one mean free path λ, which isn't calculated. Correlations that make electrons heavier are left out."], "caution": "The crystal's structure or ground state is in some doubt; see the notes after the results.", "values": {"plasma_frequency_eV": 6.32, "rms_fermi_velocity_1e5_m_per_s": 9.83, "resistivity_times_mean_free_path_1e-16_ohm_m2": 13.0, "lowest_plasma_frequency_eV": 6.31, "highest_plasma_frequency_eV": 6.32, "resistivity_times_mean_free_path_along_best_axis_1e-16_ohm_m2": 12.7, "resistivity_times_mean_free_path_along_worst_axis_1e-16_ohm_m2": 13.2}, "structure": {"cell": {"a": 2.912, "c": 46.988}, "sites": [["Ag", "3a", 0, 0, 0], ["Ag", "3a", 0, 0, 0.1453], ["Ag", "3a", 0, 0, 0.4277], ["Al", "3a", 0, 0, 0.286], ["Al", "3a", 0, 0, 0.5723], ["Al", "3a", 0, 0, 0.7144], ["Al", "3a", 0, 0, 0.8585]], "relaxed_in": "r²SCAN", "starting_structure": "a calculated one from the Alexandria database"}, "ground_state": {"method": "r²SCAN", "program": "dft", "energy_above_hull_meV_per_atom": 22, "magnetic_order": "none"}, "notes_on_the_results": {"notes": ["The plasma frequency is 6.32 eV in the ab plane and 6.31 along c, with a root mean square of 6.32. On their own k-mesh, these sums have 0.26 states per eV and atom at the Fermi level.", "The resistivity times λ is 13.2 × 10⁻¹⁶ Ω m² in the ab plane and 12.7 along c, with a harmonic mean of 13.0.", "The remaining notes are on the crystal's structure and ground state.", "Another structure of this formula, one from Alexandria in space group R-3m, lies 8 meV per atom below the crystal."]}, "run_times": {"this_property": ["r²SCAN single point with band energies, 2 runs (7 atoms, 392 k-points): 23 s (bands at 70 k-points) and 34 s (bands at 196 k-points) on 4 vCPUs (Intel Xeon).", "r²SCAN single point with band energies, 9 runs (7 atoms, 392 k-points): from 13 s (bands at 504 k-points) to 28 s (bands at 1,432 k-points) on 16 vCPUs, summing to 2.6 min.", "BoltzTraP2, band interpolation and Boltzmann transport, 4 runs (7 atoms): from 8 s (4 bands, 70 irreducible k-points) to 23 s (4 bands, 1,500 irreducible k-points) on 4 vCPUs (AMD EPYC), summing to 52 s.", "BoltzTraP2, band interpolation and Boltzmann transport (7 atoms, 4 bands, 4,296 irreducible k-points): 72 s on 32 vCPUs (AMD EPYC).", "Together these used 88 vCPU-minutes."]}}